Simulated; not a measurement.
{"formula": "Ag2CdZn3Ga2S8", "space_group": "P1", "property": "Raman spectrum", "method": {"name": "harmonic modes at Γ, from force constants, Born charges and Raman tensors by perturbation theory in r²SCAN, with Placzek's formula for a powder's areas at 532 nm and 300 K, off resonance", "program": "The DFT code, with our own scripts for the modes, their symmetries and their areas", "known_error": "In our tests on 40 insulators, half of 110 measured Raman lines were met within 1.4%, and nine in ten within 7%; the line of largest area was the one that is measured strongest in 8 of 10 crystals (whose spectra we took from memory), and no efficiency was set against a measured one."}, "notes": ["Strongest means of largest area. Widths aren't calculated, and a narrow line may stand taller.", "Only a few kinds of bond are examined in naming a mode's motion, so it may also stretch others.", "Stability away from Γ wasn't calculated.", "The remaining notes are on the crystal's structure and ground state.", "r²SCAN puts Cu's and Ag's filled d levels too high, so such a compound's gap is typically 0.6 to 1.1 eV too narrow, and can close."], "caution": "Some of these results are doubtful; see the notes after them.", "structure": {"cell": {"a": 6.421, "b": 6.683, "c": 7.917, "alpha": 90.15, "beta": 90.03, "gamma": 89.86}, "sites": [["Ag", "1a", 0, 0, 0], ["Ag", "1a", 0.4882, 0.3203, 0.515], ["Cd", "1a", 0.9903, 0.4999, 0.2605], ["Zn", "1a", 0.4889, 0.8412, 0.2557], ["Zn", "1a", 0.4868, 0.833, 0.7584], ["Zn", "1a", 0.9888, 0.4995, 0.7581], ["Ga", "1a", 0.4896, 0.3445, 1.0032], ["Ga", "1a", 0.985, 0.9879, 0.5137], ["S", "1a", 0.3424, 0.9647, 0.5087], ["S", "1a", 0.3532, 0.5067, 0.775], ["S", "1a", 0.3851, 0.5047, 0.2431], ["S", "1a", 0.3915, 0.0129, 0.0058], ["S", "1a", 0.8438, 0.3524, 0.9934], ["S", "1a", 0.8523, 0.8547, 0.2726], ["S", "1a", 0.8528, 0.823, 0.7412], ["S", "1a", 0.8839, 0.3138, 0.5241]], "relaxed_in": "r²SCAN", "starting_structure": "a calculated one from the Materials Project"}, "values": {"lines_allowed_by_symmetry": 45, "strongest_line_cm-1": 255, "strongest_line_percent_of_area": 14, "strongest_line_efficiency_1e-9_per_cm_per_sr": 180, "total_efficiency_1e-9_per_cm_per_sr": 1200, "lines": [{"frequency_cm-1": 42, "symmetry": "A", "area_percent_of_strongest": null, "kinetic_energy_and_motion": "Ag 75%"}, {"frequency_cm-1": 48, "symmetry": "A", "area_percent_of_strongest": null, "kinetic_energy_and_motion": "Ag 64%"}, {"frequency_cm-1": 49, "symmetry": "A", "area_percent_of_strongest": null, "kinetic_energy_and_motion": "Ag 43%, Cd 30%"}, {"frequency_cm-1": 59, "symmetry": "A", "area_percent_of_strongest": 3, "kinetic_energy_and_motion": "Ag 64%"}, {"frequency_cm-1": 61, "symmetry": "A", "area_percent_of_strongest": 2, "kinetic_energy_and_motion": "Zn 42%, Ag 33%, S 17%"}, {"frequency_cm-1": 65, "symmetry": "A", "area_percent_of_strongest": 4, "kinetic_energy_and_motion": "Ag 58%, Cd 16%"}, {"frequency_cm-1": 67, "symmetry": "A", "area_percent_of_strongest": 6, "kinetic_energy_and_motion": "Ag 40%, Cd 35%"}, {"frequency_cm-1": 75, "symmetry": "A", "area_percent_of_strongest": 6, "kinetic_energy_and_motion": "Cd 27%, Ag 26%, Zn 19%"}, {"frequency_cm-1": 82, "symmetry": "A", "area_percent_of_strongest": 12, "kinetic_energy_and_motion": "Zn 35%, Ag 22%, Cd 18%"}, {"frequency_cm-1": 87, "symmetry": "A", "area_percent_of_strongest": 2, "kinetic_energy_and_motion": "Zn 54%, Ga 19%, S 18%"}, {"frequency_cm-1": 96, "symmetry": "A", "area_percent_of_strongest": 1, "kinetic_energy_and_motion": "Zn 46%, Ga 29%, S 19%"}, {"frequency_cm-1": 99, "symmetry": "A", "area_percent_of_strongest": 6, "kinetic_energy_and_motion": "Zn 56%, Ga 24%"}, {"frequency_cm-1": 110, "symmetry": "A", "area_percent_of_strongest": 1, "kinetic_energy_and_motion": "Zn 47%, Ga 31%"}, {"frequency_cm-1": 112, "symmetry": "A", "area_percent_of_strongest": 2, "kinetic_energy_and_motion": "Zn 49%, Ga 25%"}, {"frequency_cm-1": 136, "symmetry": "A", "area_percent_of_strongest": 11, "kinetic_energy_and_motion": "Ga 36%, S 21%, Zn 20%"}, {"frequency_cm-1": 141, "symmetry": "A", "area_percent_of_strongest": 4, "kinetic_energy_and_motion": "Zn 56%, S 15%"}, {"frequency_cm-1": 153, "symmetry": "A", "area_percent_of_strongest": 10, "kinetic_energy_and_motion": "Zn 42%, S 20%, Ga 18%"}, {"frequency_cm-1": 166, "symmetry": "A", "area_percent_of_strongest": 12, "kinetic_energy_and_motion": "Zn 46%, Ga 23%, S 15%"}, {"frequency_cm-1": 171, "symmetry": "A", "area_percent_of_strongest": 8, "kinetic_energy_and_motion": "Ga 40%, Zn 27%, S 19%"}, {"frequency_cm-1": 176, "symmetry": "A", "area_percent_of_strongest": 9, "kinetic_energy_and_motion": "Zn 41%, Ga 37%, S 17%"}, {"frequency_cm-1": 179, "symmetry": "A", "area_percent_of_strongest": 5, "kinetic_energy_and_motion": "Zn 41%, Ga 31%, S 19%"}, {"frequency_cm-1": 229, "symmetry": "A", "area_percent_of_strongest": 37, "kinetic_energy_and_motion": "S 76%, Zn 15%"}, {"frequency_cm-1": 232, "symmetry": "A", "area_percent_of_strongest": 32, "kinetic_energy_and_motion": "S 85%"}, {"frequency_cm-1": 234, "symmetry": "A", "area_percent_of_strongest": 37, "kinetic_energy_and_motion": "S 80%"}, {"frequency_cm-1": 244, "symmetry": "A", "area_percent_of_strongest": 57, "kinetic_energy_and_motion": "S 81%"}, {"frequency_cm-1": 251, "symmetry": "A", "area_percent_of_strongest": 67, "kinetic_energy_and_motion": "S 83%"}, {"frequency_cm-1": 255, "symmetry": "A", "area_percent_of_strongest": 100, "kinetic_energy_and_motion": "S 89%"}, {"frequency_cm-1": 256, "symmetry": "A", "area_percent_of_strongest": 29, "kinetic_energy_and_motion": "S 75%"}, {"frequency_cm-1": 265, "symmetry": "A", "area_percent_of_strongest": 10, "kinetic_energy_and_motion": "S 82%"}, {"frequency_cm-1": 267, "symmetry": "A", "area_percent_of_strongest": 10, "kinetic_energy_and_motion": "S 79%, Zn 18%; stretches Zn–S"}, {"frequency_cm-1": 282, "symmetry": "A", "area_percent_of_strongest": 3, "kinetic_energy_and_motion": "S 89%; stretches Zn–S"}, {"frequency_cm-1": 286, "symmetry": "A", "area_percent_of_strongest": 4, "kinetic_energy_and_motion": "S 80%; stretches Zn–S"}, {"frequency_cm-1": 291, "symmetry": "A", "area_percent_of_strongest": 4, "kinetic_energy_and_motion": "S 81%; stretches Zn–S"}, {"frequency_cm-1": 295, "symmetry": "A", "area_percent_of_strongest": 3, "kinetic_energy_and_motion": "S 88%; stretches Zn–S"}, {"frequency_cm-1": 305, "symmetry": "A", "area_percent_of_strongest": 6, "kinetic_energy_and_motion": "S 85%; stretches Zn–S"}, {"frequency_cm-1": 305, "symmetry": "A", "area_percent_of_strongest": 6, "kinetic_energy_and_motion": "S 82%, Zn 16%; stretches Zn–S"}, {"frequency_cm-1": 325, "symmetry": "A", "area_percent_of_strongest": 12, "kinetic_energy_and_motion": "S 89%; stretches Zn–S"}, {"frequency_cm-1": 337, "symmetry": "A", "area_percent_of_strongest": 33, "kinetic_energy_and_motion": "S 87%; stretches Ga–S"}, {"frequency_cm-1": 342, "symmetry": "A", "area_percent_of_strongest": 66, "kinetic_energy_and_motion": "S 91%; stretches Ga–S"}, {"frequency_cm-1": 347, "symmetry": "A", "area_percent_of_strongest": 50, "kinetic_energy_and_motion": "S 87%; stretches Ga–S"}, {"frequency_cm-1": 349, "symmetry": "A", "area_percent_of_strongest": 8, "kinetic_energy_and_motion": "S 78%, Ga 21%; stretches Ga–S"}, {"frequency_cm-1": 353, "symmetry": "A", "area_percent_of_strongest": 7, "kinetic_energy_and_motion": "S 80%, Ga 19%; stretches Ga–S"}, {"frequency_cm-1": 359, "symmetry": "A", "area_percent_of_strongest": 8, "kinetic_energy_and_motion": "S 82%, Ga 17%; stretches Ga–S"}, {"frequency_cm-1": 360, "symmetry": "A", "area_percent_of_strongest": 12, "kinetic_energy_and_motion": "S 87%; stretches Ga–S"}, {"frequency_cm-1": 362, "symmetry": "A", "area_percent_of_strongest": 4, "kinetic_energy_and_motion": "S 81%, Ga 19%; stretches Ga–S"}], "optical_modes_by_where_symmetry_allows_them": {"Raman and infrared": "45A"}, "mean_electronic_permittivity": 5.74}, "ground_state": {"method": "r²SCAN", "program": "dft", "energy_above_hull_meV_per_atom": 8, "magnetic_order": "none"}, "notes_on_the_results": {"notes": ["Its lines under 50 cm⁻¹ aren't counted among the strongest, in the shares or in the efficiencies. They lie close to the laser's own line, and their areas go nearly as the inverse square of an unsure frequency. As calculated, and in percent of the strongest line above 50 cm⁻¹, those areas are 26 at 42, 26 at 48 and 9 at 49 cm⁻¹.", "The line at 251 cm⁻¹ is 67% as strong as the strongest, so the calculation's error could make them change places.", "A spectrum might not resolve the strongest and the line at 256.1 cm⁻¹. As one line, they would have an efficiency of 227 × 10⁻⁹ per cm and steradian, but only vibrations that symmetry makes equal count as one line here.", "In the vibration at 255 cm⁻¹, with the largest move of an atom taken as 0.1 Å, the first-order changes of length include −0.01 to +0.02 Å for Ga–S (2.27 to 2.31 Å long, and changing most at 2.31), −0.02 to +0.05 Å for Zn–S (2.31 to 2.38 Å long, and changing most at 2.37), 0.00 to +0.09 Å for Cd–S (2.51 to 2.54 Å long, and changing most at 2.53) and −0.10 to +0.01 Å for Ag–S (2.52 to 2.57 Å long, and changing most at 2.52).", "For the three strongest lines above 50 cm⁻¹, the sites with at least 15% of the kinetic energy are: S6 (31%), S4 (27%) and S2 (17%) in the A line at 255 cm⁻¹; S8 (32%) and S4 (29%) in the A line at 251 cm⁻¹; S1 (58%) in the A line at 342 cm⁻¹. An element's sites are numbered in the structure's order.", "With a least direct gap of only 2.00 eV in r²SCAN, the Raman strengths are rough, and in our test a gap of 1.2 eV gave ZnO the wrong strongest line. They grow fast as a gap narrows, so any error in the gap shows in them, and a laser of 2.33 eV that is near the real gap, or above it, gives other strengths, by resonance.", "Polar modes are given at their transverse frequencies, with only the Raman area that is scattered within about 15 cm⁻¹ of those. Their longitudinal and oblique waves scatter at other frequencies, up to 381 cm⁻¹, and are left out of the lines, the total and the shares."]}, "run_times": {"this_property": ["r²SCAN DFPT Γ-point phonons, permittivity and Born charges with their ground state (16 atoms, 48 k-points, further k-points of its own for the field's response): 3.4 min on 16 vCPUs (AMD EPYC).", "r²SCAN DFPT Raman tensors and χ⁽²⁾ with their ground state (16 atoms, 48 k-points, 180-point k-mesh for the density and further k-points of its own for the field's response): 16 min on 16 vCPUs (AMD EPYC).", "Together these used 5.3 vCPU-hours."]}}